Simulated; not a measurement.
{"formula": "KTl4Cl5", "space_group": "Immm", "property": "band gap", "method": {"name": "HSE06, without phonons or spin–orbit coupling, but for the values that name the coupling", "program": "dft", "known_error": "In our tests on ten halides of Tl or Pb, HSE06 without spin–orbit coupling missed the measured gap by 0.3 eV on average, either way."}, "notes": ["HSE06's band edges were sought on its k-mesh, at points where the ground state's bands lie at or near their edges, and where its own levels pointed to a narrower gap. So a place that symmetry doesn't fix is usually taken from those bands, and is only rough.", "The change that spin–orbit coupling makes to the gap is from HSE06 made self-consistent with it.", "In our tests on five halides of Tl or Pb, HSE06's gap with the coupling was 0.4 to 1.0 eV narrower than the measured one.", "Coordinates of k are in the reciprocal axes of the conventional cell."], "values": {"band_gap_eV": 3.38, "gap_type": "indirect", "valence_top_at": "near k = (0, 0.5, 0)", "conduction_bottom_at": "zone-boundary point k = (0.5, 0.5, 0)", "least_direct_gap_eV": 3.42, "least_direct_gap_at": "zone-boundary point k = (0.5, 0.5, 0)", "band_gap_with_spin_orbit_eV": 3.15, "least_direct_gap_with_spin_orbit_eV": 3.19}, "structure": {"cell": {"a": 4.456, "b": 6.331, "c": 22.552}, "sites": [["K", "2a", 0, 0, 0], ["Tl", "4i", 0, 0, 0.1979], ["Tl", "4i", 0, 0, 0.3996], ["Cl", "2d", 0.5, 0, 0.5], ["Cl", "4j", 0.5, 0, 0.0951], ["Cl", "4j", 0.5, 0, 0.2977]], "relaxed_in": "r²SCAN+rVV10", "starting_structure": "a calculated one from the Alexandria database"}, "ground_state": {"method": "r²SCAN+rVV10", "program": "dft", "energy_above_hull_meV_per_atom": 31, "band_gap_eV": 2.86, "band_gap_with_spin_orbit_eV": 2.62, "magnetic_order": "none"}, "run_times": {"this_property": ["HSE06 single point with band energies, 2 runs (10 atoms): 8 s (25 k-points, bands at 5 k-points) and 11 s (15 k-points, bands at 2 k-points) on 16 vCPUs (AMD EPYC).", "HSE06+SOC single point with band energies (10 atoms, 15 k-points, bands at 2 k-points): 36 s on 16 vCPUs (AMD EPYC).", "Together these used 15 vCPU-minutes."]}}